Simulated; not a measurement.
{"formula": "Rh2TiSn", "space_group": "I4/mmm", "property": "relaxed structure and ground state", "method": {"name": "rev-vdW-DF2", "program": "VASP 6.6.1", "in_general": "The crystal is relaxed with density functional theory in VASP, a plane-wave PAW code, using rev-vdW-DF2, a nonlocal van der Waals functional, with spin. DFT starts from a learned potential's guess (PET-MAD or PET-OMat) where that lies near the starting structure, and from the starting structure too where the guess goes far. A few collinear magnetic orders are tried wherever a moment survives, and the relaxation keeps the starting symmetry unless such an order lowers it. All this is at 0 K, for perfectly ordered crystals, without zero-point energy, spin–orbit coupling or a Hubbard U. VASP gives the energies, forces and stresses, and our own optimiser moves the atoms and the cell, with the stress corrected for the finite cutoff."}, "structure": {"cell": {"a": 4.117, "c": 7.345}, "sites": [["Rh", "4d", 0, 0.5, 0.25], ["Ti", "2a", 0, 0, 0], ["Sn", "2b", 0, 0, 0.5]], "relaxed_in": "rev-vdW-DF2", "starting_structure": "a calculated one from the Open Quantum Materials Database", "before_relaxation": {"space_group": "I4/mmm", "cell": {"a": 4.146, "c": 7.364}, "sites": [["Rh", "4d", 0, 0.5, 0.25], ["Ti", "2a", 0, 0, 0], ["Sn", "2b", 0, 0, 0.5]]}}, "values": {"volume_Å3_per_atom": 15.57, "density_g_per_cm3": 9.93, "formation_energy_eV_per_atom": -0.729, "band_gap_eV": 0.0, "magnetic_order": "none"}, "notes_on_the_results": {"notes": ["Relaxed Rh₂TiSn: space group I4/mmm, 4 atoms in the primitive cell, 15.57 Å³ per atom, 9.93 g/cm³", "Neighbours: Rh has 4 Ti at 2.76 Å, 4 Sn at 2.76 Å and 4 Rh at 2.91 Å [cuboctahedron]. Ti has 8 Rh at 2.76 Å and 4 Sn at 2.91 Å [cuboctahedron]. Sn has 8 Rh at 2.76 Å and 4 Ti at 2.91 Å [cuboctahedron].", "Formation energy: −0.729 eV per atom, from fcc Rh (space group Fm-3m), ω-Ti (space group P6/mmm; rev-vdW-DF2 puts this form 11 meV per atom lower than hcp Ti) and grey Sn (space group Fd-3m).", "Magnetism: no moments. No lower state came from starting with parallel spins.", "Band gap (rev-vdW-DF2): none, so it is a metal. The density of states at the Fermi level, averaged over about 0.1 eV, is 0.50 per eV per atom."]}, "run_times": {"this_calculation": ["The learned potential PET-MAD, first guess at the structure, which DFT may not use (4 atoms): 10 s on 4 vCPUs (Intel Xeon).", "VASP, rev-vdW-DF2 single point, 3 runs (4 atoms, light settings): from 34 s (432 k-points) to 46 s (432 k-points, spin-polarised) on 16 vCPUs, summing to 1.9 min.", "The learned potential PET-OMat, finite-difference Hessian to precondition DFT's relaxation, 2 runs (4 atoms): 7 to 8 s each on 4 vCPUs (Intel Xeon).", "VASP, rev-vdW-DF2 relaxation, 2 runs (4 atoms): 1.7 min (7×7×7 k-mesh, 3 steps) and 4.0 min (2,025 k-points, 4 steps) on 16 vCPUs.", "VASP, rev-vdW-DF2 single point with band energies (4 atoms, 800 k-points, bands at 199 k-points): 2.8 min on 16 vCPUs (Intel Xeon).", "Together these used 2.8 vCPU-hours."]}}